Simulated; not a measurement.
{"material": "amorphous Sc₁O₁.₂₉N₀.₁₄ on 4H-SiC", "family": "amorphous insulators on GaN and silicon carbide", "design": {"channel": "4H-SiC", "host": "Sc", "guest": null, "share": 0.4, "nitrogen": 0.1}, "what": "one cell of amorphous Sc₁O₁.₂₉N₀.₁₄", "formula": "Sc44N6O57", "method": "Quenched from the melt with the learned potential PET-MAD, which also gave the vibrations, and relaxed with its cell in r²SCAN (our DFT code). The gap with vibrations is from one snapshot, so its difference from the gap at rest is noisy. A gap is at Γ. It passes over one filled level for every 20 anions, and up to as many empty ones that are spread over fewer than ten atoms. Our DFT code is version 0.2.0, and VASP is version 6.6.1, in our patched build r10. PET-MAD gives forces in two ways, as the gradient of its energy and by a quicker direct prediction, which needn't agree with it. This cell was quenched with the gradient, and the glasses in the method's own check against measurements with the direct forces. The optical permittivity is from r²SCAN in VASP.", "check_against_measurements": {"summary": "Barriers for holes were compared with 18 photoemission values from three groups, mostly of simple oxides on GaN. A change of insulator within one group's values was 0.63 eV off, against 1.03 eV for predicting no change, but among the metal oxides alone it was hardly better than predicting no change. Barriers for electrons failed the same check (1.6 eV off, no better than no change), and oxynitrides, the interface's own dipole and the other properties are unchecked.", "properties": {"barrier for holes": {"bar": "missed, with an error in a change of 0.63 eV, where 0.5 was allowed and predicting no change gives 1.03", "least_change_taken_as_resolved": "0.65 eV"}}, "failed": {"barrier for electrons": "an error in a change of 1.63 eV, against a bar of 0.50 and 1.60 for predicting no change"}}, "known_limit": "Against 12 measured cases on GaN and SiC, ten of this method's conduction edges were within about 0.8 eV, as often high as low. MgO's was about 3 eV too low, and that of an oxide of Al and Ti 1.5 eV too high. So a change in the barrier for electrons between insulators was no better than predicting none.", "caveats": ["By our own rule, a cell is partly crystallised if its cations' strongest Bragg peak is over half a perfect crystal's. Glassy ones have 0.15 to 0.4 of it, and some lie between.", "The hybrid's gaps of these glasses can miss those of real films by about 2 eV either way. Silica's is 9.9 eV against a measured 8.9 (Afanas'ev and Stesmans, 2000), and MgO's barriers on GaN are 2.3 eV for holes and 0.1 for electrons, against a measured 1.2 and 2.8 (Supardan and colleagues, 2019)."], "quench_ps": 13.8, "partly_crystallised": false, "density_g_cm3": 3.693, "optical_permittivity_zz": 4.531, "gap_ev": {"r2scan": 3.494, "hse06": 4.542, "dielectric_dependent_pbe0": 5.037, "dielectric_dependent_pbe0_with_vibrations": 4.924}, "cations": {"Sc": {"anions_around": 5.818, "median_bond_angstrom": 2.121}}, "largest_force_left_ev_angstrom": 0.049, "structure_from_learned_potential": {"lattice_angstrom": [[11.05, 0.0, 0.0], [0.0, 11.05, 0.0], [0.0, 0.0, 11.05]], "sites_fractional": [["O", 0.2039, 0.5129, 0.5808], ["O", 0.9151, 0.3186, 0.4181], ["O", 0.7162, 0.7277, 0.1245], ["Sc", 0.2727, 0.3408, 0.5532], ["O", 0.5625, 0.948, 0.4807], ["O", 0.6613, 0.981, 0.21], ["Sc", 0.222, 0.1785, 0.3044], ["Sc", 0.9904, 0.809, 0.661], ["Sc", 0.6293, 0.0763, 0.8533], ["O", 0.1741, 0.8167, 0.5846], ["Sc", 0.9436, 0.3851, 0.2513], ["O", 0.8781, 0.2179, 0.6544], ["N", 0.3037, 0.3428, 0.37], ["Sc", 0.0184, 0.288, 0.7555], ["Sc", 0.4581, 0.1847, 0.0642], ["O", 0.303, 0.95, 0.8618], ["Sc", 0.7422, 0.1391, 0.2644], ["Sc", 0.2377, 0.4944, 0.7655], ["O", 0.2853, 0.5916, 0.164], ["O", 0.2098, 0.8099, 0.0847], ["Sc", 0.9698, 0.1541, 0.5], ["Sc", 0.6473, 0.5892, 0.0156], ["Sc", 0.6626, 0.5408, 0.3102], ["O", 0.8396, 0.4856, 0.5703], ["O", 0.8848, 0.8875, 0.8419], ["O", 0.1618, 0.822, 0.3425], ["Sc", 0.0143, 0.8471, 0.9579], ["O", 0.0769, 0.1166, 0.7782], ["O", 0.4485, 0.0022, 0.0898], ["N", 0.3605, 0.3308, 0.1299], ["Sc", 0.1712, 0.6682, 0.4741], ["O", 0.9415, 0.9823, 0.5923], ["O", 0.4468, 0.2752, 0.5683], ["O", 0.5463, 0.1821, 0.2387], ["Sc", 0.4598, 0.0878, 0.5742], ["O", 0.5915, 0.2356, 0.9505], ["Sc", 0.4869, 0.3269, 0.7679], ["N", 0.7947, 0.7762, 0.6299], ["O", 0.8406, 0.5548, 0.2963], ["Sc", 0.7589, 0.3078, 0.9744], ["O", 0.0951, 0.2863, 0.5725], ["O", 0.0993, 0.0697, 0.3995], ["O", 0.6733, 0.6463, 0.8356], ["Sc", 0.4779, 0.6363, 0.8086], ["Sc", 0.8971, 0.0582, 0.7623], ["Sc", 0.76, 0.3121, 0.5328], ["Sc", 0.0747, 0.9419, 0.2265], ["O", 0.4798, 0.1338, 0.7597], ["O", 0.0342, 0.4997, 0.1326], ["O", 0.2398, 0.0249, 0.2108], ["Sc", 0.1932, 0.6513, 0.0002], ["O", 0.9988, 0.6616, 0.5433], ["Sc", 0.8187, 0.6689, 0.4876], ["Sc", 0.2, 0.4458, 0.2501], ["O", 0.5545, 0.4924, 0.1724], ["O", 0.2791, 0.3086, 0.7557], ["O", 0.0694, 0.0078, 0.038], ["Sc", 0.3081, 0.7532, 0.2476], ["N", 0.0976, 0.2705, 0.1945], ["O", 0.4579, 0.7676, 0.6786], ["O", 0.714, 0.0081, 0.709], ["O", 0.8237, 0.2678, 0.1512], ["Sc", 0.9655, 0.1554, 0.0742], ["Sc", 0.4072, 0.493, 0.0562], ["O", 0.1047, 0.8082, 0.8081], ["O", 0.3611, 0.0676, 0.4098], ["O", 0.0879, 0.5129, 0.371], ["O", 0.5181, 0.4696, 0.9115], ["Sc", 0.9814, 0.4757, 0.9397], ["O", 0.0548, 0.4695, 0.7651], ["Sc", 0.9053, 0.6316, 0.1377], ["Sc", 0.2661, 0.1143, 0.7865], ["O", 0.3001, 0.0174, 0.6301], ["O", 0.2945, 0.1588, 0.9695], ["Sc", 0.758, 0.9429, 0.5313], ["O", 0.8104, 0.8302, 0.3901], ["N", 0.6171, 0.6213, 0.4691], ["O", 0.4205, 0.4974, 0.6915], ["Sc", 0.5014, 0.7617, 0.4976], ["Sc", 0.4886, 0.0016, 0.2906], ["O", 0.7726, 0.1266, 0.4442], ["O", 0.0081, 0.6579, 0.9699], ["Sc", 0.0192, 0.461, 0.5325], ["O", 0.3479, 0.6936, 0.4221], ["Sc", 0.7224, 0.8239, 0.7889], ["O", 0.0262, 0.2933, 0.9532], ["O", 0.8192, 0.1413, 0.9208], ["O", 0.959, 0.8084, 0.1503], ["O", 0.6216, 0.913, 0.9219], ["O", 0.2269, 0.4704, 0.959], ["Sc", 0.7584, 0.5097, 0.7305], ["Sc", 0.2776, 0.8272, 0.7398], ["Sc", 0.8021, 0.872, 0.2218], ["Sc", 0.2188, 0.9567, 0.4736], ["O", 0.4879, 0.6897, 0.005], ["Sc", 0.4699, 0.3394, 0.2875], ["O", 0.6268, 0.3803, 0.3976], ["Sc", 0.2694, 0.9808, 0.0344], ["O", 0.8448, 0.3944, 0.8371], ["O", 0.8063, 0.4995, 0.0366], ["O", 0.4709, 0.8252, 0.2523], ["Sc", 0.5334, 0.4629, 0.5466], ["Sc", 0.1986, 0.2994, 0.0269], ["O", 0.9005, 0.04, 0.2176], ["Sc", 0.5564, 0.8464, 0.0777], ["N", 0.6424, 0.3836, 0.6695], ["O", 0.295, 0.6604, 0.8394]]}, "structure_after_r2scan": {"lattice_angstrom": [[11.047, -0.019, -0.154], [-0.019, 10.943, 0.049], [-0.154, 0.049, 11.064]], "sites_fractional": [["O", 0.2071, 0.5143, 0.5756], ["O", 0.9184, 0.3141, 0.4218], ["O", 0.7094, 0.7208, 0.129], ["Sc", 0.2762, 0.3403, 0.5503], ["O", 0.5682, 0.9501, 0.479], ["O", 0.6567, 0.9793, 0.2104], ["Sc", 0.2284, 0.1709, 0.3064], ["Sc", 0.9891, 0.8082, 0.6693], ["Sc", 0.6339, 0.0759, 0.8555], ["O", 0.1611, 0.8221, 0.5912], ["Sc", 0.9402, 0.3884, 0.2587], ["O", 0.8828, 0.2173, 0.6541], ["N", 0.3049, 0.3393, 0.3696], ["Sc", 0.022, 0.2864, 0.7583], ["Sc", 0.4598, 0.1909, 0.0581], ["O", 0.3025, 0.9476, 0.8664], ["Sc", 0.7401, 0.1383, 0.2634], ["Sc", 0.2426, 0.4904, 0.7602], ["O", 0.2986, 0.5909, 0.1972], ["O", 0.2083, 0.804, 0.0739], ["Sc", 0.9773, 0.1493, 0.5019], ["Sc", 0.6433, 0.5829, 0.016], ["Sc", 0.6592, 0.5456, 0.3068], ["O", 0.8399, 0.4826, 0.5674], ["O", 0.8866, 0.883, 0.8341], ["O", 0.1344, 0.8033, 0.3375], ["Sc", 0.0056, 0.8522, 0.9664], ["O", 0.079, 0.1124, 0.7813], ["O", 0.4472, 0.0073, 0.0853], ["N", 0.3579, 0.3355, 0.1271], ["Sc", 0.1607, 0.6738, 0.4751], ["O", 0.9383, 0.9805, 0.5953], ["O", 0.4484, 0.2727, 0.5727], ["O", 0.5452, 0.1834, 0.2328], ["Sc", 0.4673, 0.0868, 0.5776], ["O", 0.5953, 0.2408, 0.9468], ["Sc", 0.4918, 0.3273, 0.7705], ["N", 0.7906, 0.7693, 0.6305], ["O", 0.839, 0.5527, 0.2952], ["Sc", 0.7656, 0.307, 0.9709], ["O", 0.1013, 0.2811, 0.5758], ["O", 0.1057, 0.062, 0.4004], ["O", 0.6732, 0.6411, 0.8361], ["Sc", 0.4822, 0.632, 0.8031], ["Sc", 0.895, 0.0586, 0.7619], ["Sc", 0.7629, 0.3085, 0.5324], ["Sc", 0.065, 0.9411, 0.2369], ["O", 0.4784, 0.1323, 0.7649], ["O", 0.0296, 0.4938, 0.1355], ["O", 0.253, 0.9913, 0.2292], ["Sc", 0.186, 0.6774, 0.9508], ["O", 0.9977, 0.6592, 0.5479], ["Sc", 0.8181, 0.6664, 0.4873], ["Sc", 0.1974, 0.4476, 0.2513], ["O", 0.5543, 0.491, 0.1683], ["O", 0.2824, 0.3079, 0.7603], ["O", 0.0708, 0.0086, 0.0505], ["Sc", 0.2962, 0.7659, 0.2434], ["N", 0.1011, 0.2601, 0.1927], ["O", 0.4782, 0.7812, 0.6878], ["O", 0.7093, 0.0076, 0.7061], ["O", 0.8252, 0.2672, 0.1514], ["Sc", 0.972, 0.1608, 0.0861], ["Sc", 0.3978, 0.5083, 0.0611], ["O", 0.1112, 0.8, 0.8235], ["O", 0.3696, 0.0737, 0.4133], ["O", 0.0821, 0.5056, 0.3724], ["O", 0.5033, 0.4693, 0.9116], ["Sc", 0.9864, 0.477, 0.941], ["O", 0.0596, 0.4701, 0.7607], ["Sc", 0.9036, 0.6296, 0.1348], ["Sc", 0.2704, 0.1129, 0.7863], ["O", 0.308, 0.009, 0.6297], ["O", 0.2901, 0.1595, 0.9707], ["Sc", 0.7589, 0.9446, 0.529], ["O", 0.8095, 0.8287, 0.3918], ["N", 0.6093, 0.6204, 0.4653], ["O", 0.4242, 0.4957, 0.6824], ["Sc", 0.509, 0.7723, 0.5072], ["Sc", 0.4823, 0.9994, 0.2851], ["O", 0.7738, 0.1252, 0.4443], ["O", 0.9978, 0.6602, 0.9687], ["Sc", 0.0205, 0.4571, 0.5354], ["O", 0.3365, 0.7702, 0.4411], ["Sc", 0.7143, 0.8217, 0.785], ["O", 0.0264, 0.2921, 0.9539], ["O", 0.8177, 0.1388, 0.9155], ["O", 0.9498, 0.8114, 0.1456], ["O", 0.6303, 0.912, 0.926], ["O", 0.2173, 0.488, 0.96], ["Sc", 0.7634, 0.5121, 0.7277], ["Sc", 0.2879, 0.8356, 0.7316], ["Sc", 0.7953, 0.8687, 0.2228], ["Sc", 0.236, 0.94, 0.4664], ["O", 0.4825, 0.6886, 0.9983], ["Sc", 0.4711, 0.3404, 0.2835], ["O", 0.6275, 0.379, 0.3958], ["Sc", 0.2651, 0.9828, 0.0382], ["O", 0.8519, 0.3962, 0.8347], ["O", 0.8046, 0.497, 0.0333], ["O", 0.4674, 0.8219, 0.2409], ["Sc", 0.5363, 0.4574, 0.5435], ["Sc", 0.2, 0.3042, 0.025], ["O", 0.8963, 0.0385, 0.2232], ["Sc", 0.551, 0.8448, 0.0751], ["N", 0.6473, 0.3814, 0.6719], ["O", 0.301, 0.662, 0.812]]}, "run_times": ["r²SCAN and HSE06 on the channel's crystal in our DFT code (8 atoms): 8 s on 16 vCPUs (Intel Xeon).", "melt and quench of the insulator on the channel with PET-MAD, 10 runs (279 atoms): 700 to 2,378 s each on 16 vCPUs (AMD EPYC, Intel Xeon).", "r²SCAN relaxation of the stack in our DFT code, 10 runs (375 atoms): 166 to 859 s each on 16 vCPUs (AMD EPYC, Intel Xeon).", "melt, quench and vibrations of the glass with PET-MAD, on its energy's gradient, 6 runs (107 atoms): 2,991 to 4,789 s each on 4 vCPUs (AMD EPYC).", "r²SCAN relaxation of the glass in our DFT code, 6 runs (107 atoms): 149 to 299 s each on 16 vCPUs (AMD EPYC, Intel Xeon).", "levels of the glass in our DFT code, once with HSE06 and twice with dielectric-dependent PBE0, 6 runs (107 atoms): 268 to 497 s each on 16 vCPUs (AMD EPYC, Intel Xeon)."]}